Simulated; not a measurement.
{"formula": "Au2TiIn", "space_group": "Fm-3m", "property": "Mössbauer parameters", "of": {"nucleus": "197Au"}, "method": {"name": "r²SCAN", "program": "dft", "known_error": "Those of linear gold(I) were 11 to 38% too small, and those of square-planar gold(III) up to 1.9 mm/s off, most of all where the measured one is near zero. These runs use the DFT code's usual PAW data, as the ground state did."}, "notes": ["The hyperfine field rests on the calculated magnetic order, leaves out its orbital and dipolar parts, which can be as large, and isn't given as a value. It has hardly been tested at this nucleus, and may be several times off.", "Spin–orbit coupling is left out, which can move the gradients at and beside Au and In. In our tests it moved some heavy elements' by next to nothing, and Bi's in Bi₂Se₃ by over half.", "The gradients are those of the magnetic state, whose order, uneven filling of the orbitals or slight distortion can give a site a gradient or an asymmetry that the structure's symmetry forbids.", "The line was fitted to shifts from −1.47 to +2.45 mm/s, so one outside that range may be further off."], "caution": "The crystal's structure or ground state is in some doubt; see the notes after the results.", "values": {"sites": {"Au": {"isomer_shift_mm_per_s": null, "quadrupole_splitting_mm_per_s": -0.09, "Vzz_1e21_V_per_m2": -0.81, "asymmetry": 0, "Vzz_axis": "along ⟨100⟩", "contact_hyperfine_field_T": null}}}, "structure": {"cell": {"a": 6.613}, "sites": [["Au", "8c", 0.25, 0.25, 0.25], ["Ti", "4a", 0, 0, 0], ["In", "4b", 0.5, 0.5, 0.5]], "relaxed_in": "r²SCAN", "starting_structure": "a measured one from the Crystallography Open Database"}, "ground_state": {"method": "r²SCAN", "program": "dft", "energy_above_hull_meV_per_atom": 77, "magnetic_order": "antiferromagnetic"}, "notes_on_the_results": {"notes": ["The parameters are for atoms at rest. Velocities are for the γ ray of 77.3 keV. The splitting has the sign of eQVzz, for the ground level's tabulated quadrupole moment Q of +547 mb (Stone, IAEA, INDC(NDS)-0833, 2021).", "At Au the isomer shift comes out as +3.58 mm/s.", "At Au, a coarser mesh of k-points changes the quadrupole splitting by 0.01 mm/s.", "At Au the calculation gives a contact hyperfine field of zero.", "By Löwdin's projections in the DFT code, Au's d orbitals hold 9.63 electrons, and dxy + dx²−y² − (dxz + dyz)/2 − dz² is +0.01, with z along the axis of Vzz. These counts move charge from anions to cations, so they compare only between sites with like neighbours, and to about 0.03 electron. A positive imbalance makes Vzz more positive, but uneven p orbitals, which aren't counted, often outweigh it.", "The isomer shift is against a source in Pt, from the density at the nucleus by a straight line that is fitted to the measured shifts of 12 sites. It misses those by nearly a fifth of their range, so the shift isn't given as a value.", "The structure's symmetry would allow no gradient at Au, but the magnetic order, or a distortion too slight to be shown, breaks that symmetry.", "The remaining notes are on the crystal's structure and ground state.", "Only some starts reach its moments, and DFT often gives such a metal moments that the real one lacks, so this one's may not be real.", "In its magnetic order, a distortion strains the crystal by up to 1.6%, which is averaged out in the structure that is given."]}, "run_times": {"this_property": ["r²SCAN single point with electric field gradients (8 atoms, 2,700 k-points, spin-polarised): 42 s on 16 vCPUs (Intel Xeon).", "r²SCAN single point with electric field gradients on a coarser k-mesh as a check (8 atoms, 1,280 k-points, spin-polarised): 3.2 min on 4 vCPUs (Intel Xeon).", "r²SCAN single point (8 atoms, 1,372 k-points, spin-polarised): 27 s on 16 vCPUs (AMD EPYC).", "Together these used 31 vCPU-minutes."]}}